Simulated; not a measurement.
{"formula": "C8H16FeN4Na2O4S2", "space_group": "P2_1/c", "property": "surface energy and band edges", "of": {"face": "(1 0 0)", "termination": "H0.5O0.5 (out of HON), with 0.5 H (out of 2 H) at 0.49 Å, half a plane of Na at 0.81 Å, 1.5 H (out of 2 H) at 1.11 Å, H0.5O0.5N (out of HON) at 1.64 Å and H at 1.81 Å beneath it as cut"}, "method": {"name": "r²SCAN+rVV10 on a slab, with HSE06 for the band edges that are marked so", "program": "dft", "known_error": "In our tests on ten faces, ionisation energies were on average 0.4 eV off in HSE06 and 0.8 in r²SCAN, and up to 1.1 and 1.7 too low (MgO), and seven faces' affinities 0.3 and 0.4 eV off on average, and up to 0.9 and 1.2; the surface energy is untested."}, "notes": ["The band edges are the crystal's own, and leave out the face's states in the gap.", "Layers, chains or molecules can stay where the learned potential left them, with forces under the limit, so the outer atoms' moves are unsure.", "The cut isn't flat, but goes round some atoms.", "The cut breaks 3.4 Na–O (2.49 to 2.57 Å) and 1.7 Na–N (2.39 Å) bonds per nm², besides 3.4 H···N (1.91 to 1.93 Å) hydrogen bonds, for the two new faces together.", "The slab is bare and stoichiometric. A learned potential (PET-OMat) chose its cut and starting positions, from which r²SCAN+rVV10 relaxed it, with its middle held. A reconstruction may have been missed.", "The remaining notes are on the crystal's structure and ground state.", "The gap in r²SCAN+rVV10 is typically 20 to 30% too narrow, by our tests."], "caution": "Some of these results are doubtful; see the notes after them.", "structure": {"cell": {"a": 6.697, "b": 8.435, "c": 14.067, "beta": 111.62}, "sites": [["Na", "2a", 0, 0, 0], ["Na", "2b", 0.5, 0, 0], ["Fe", "2c", 0, 0, 0.5], ["C", "4e", 0.0988, 0.175, 0.7265], ["C", "4e", 0.1613, 0.1744, 0.4829], ["C", "4e", 0.2304, 0.5823, 0.113], ["C", "4e", 0.3126, 0.5782, 0.8669], ["O", "4e", 0.1663, 0.6799, 0.4346], ["O", "4e", 0.3631, 0.5289, 0.6355], ["N", "4e", 0.2495, 0.2139, 0.9687], ["N", "4e", 0.3642, 0.6377, 0.1846], ["H", "4e", 0.0298, 0.252, 0.7686], ["H", "4e", 0.1364, 0.0593, 0.7631], ["H", "4e", 0.2419, 0.2271, 0.7198], ["H", "4e", 0.2733, 0.04, 0.3348], ["H", "4e", 0.3391, 0.6614, 0.8134], ["H", "4e", 0.3762, 0.6401, 0.656], ["H", "4e", 0.4531, 0.5746, 0.9372], ["H", "4e", 0.4478, 0.0306, 0.1966], ["S", "4e", 0.0994, 0.655, 0.8988]], "relaxed_in": "r²SCAN+rVV10", "starting_structure": "a measured one from the Crystallography Open Database", "slab": {"atoms": 222, "thickness_A": 18.7, "surface_cell": {"a": 8.44, "b": 14.07, "gamma": 90.0}}}, "values": {"surface_energy_J_per_m2": 0.26, "ionisation_energy_eV": 5.21, "electron_affinity_eV": 1.86, "ionisation_energy_hse06_eV": 6.12, "electron_affinity_hse06_eV": 0.9, "gap_at_face_eV": 3.07, "filled_surface_states_above_valence_top_eV": 0.28, "tensile_surface_stress_averaged_over_directions_N_per_m": 0.3, "outer_atoms_move_out_from_slab_middle_A": {"H": 0.91, "O": -0.06}}, "ground_state": {"method": "r²SCAN+rVV10", "program": "dft", "energy_above_hull_meV_per_atom": 220, "magnetic_order": "none"}, "notes_on_the_results": {"notes": ["Relaxing moves H atoms by up to 2.2 Å, so the values are of a face that has rearranged, and may no longer end as it was cut.", "The band edges in HSE06 rest on its gap for the crystal, of 5.22 eV. If this gap lies between the filled and the empty d levels of Fe, HSE06 may overstate it, since in pyrite it sets such levels over 1 eV farther apart than GW does (Zhang and Jiang, 2021, Front. Chem. 9, 747972).", "The surface stress isn't converged with thickness: a thinner slab gives 0.1 N/m.", "Another cut of this face gives 0.27 J/m².", "The remaining notes are on the crystal's structure and ground state.", "Its volume ends 6% smaller than in the measured structure from which it began. The calculation leaves out thermal and zero-point expansion."]}, "run_times": {"this_property": ["The learned potential PET-OMat, first guess at the structure, which DFT may not use (74 atoms): 31 s on 4 vCPUs (Intel Xeon).", "The learned potential PET-OMat, screening and relaxations of candidate slabs, 6 runs: from 9 s (at most 128 atoms) to 16 min (at most 200 atoms, 6 faces) on 16 vCPUs (Intel Xeon), summing to 38 min.", "r²SCAN+rVV10 relaxation in a fixed cell, 8 runs (cell with vacuum): from 34 s (74 atoms, 6 k-points, 6 steps) to 3.0 min (222 atoms, 4 k-points, 11 steps) on 16 vCPUs (AMD EPYC), summing to 15 min.", "r²SCAN+rVV10 single point, 15 runs: from 12 s (74 atoms, 24 k-points) to 78 s (222 atoms, 6 k-points, cell with vacuum) on 16 vCPUs (AMD EPYC), summing to 8.2 min.", "r²SCAN+rVV10 single point with band energies, 5 runs: from 9 s (74 atoms, 12 k-points, bands at 1 k-point) to 3.4 min (222 atoms, 6 k-points, bands at 14 k-points, cell with vacuum) on 16 vCPUs (AMD EPYC), summing to 11 min.", "HSE06 single point with band energies (74 atoms, 12 k-points, bands at 1 k-point): 35 s on 32 vCPUs (AMD EPYC).", "HSE06 single point, 4 runs (cell with vacuum): from 43 s (74 atoms, 4 k-points) to 2.0 min (148 atoms, 2 k-points) on 16 vCPUs (AMD EPYC), summing to 5.8 min.", "Together these used 21 vCPU-hours.", "These runs were for 4 cuts of its faces together."]}}